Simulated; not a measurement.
{"material": "amorphous SiO₂/largely crystalline HfO₂ with an oxide layer of 75% Sc and 25% C", "family": "dipole layers between amorphous silica and largely crystalline hafnia", "design": {"dopant": "Sc", "codopant": "C", "share": 25}, "added_cations_1e14_per_cm2": {"C": 1.81, "Sc": 5.44}, "method": "Learned potentials made this structure. NEP89 quenched the two films, and PET-MAD relaxed them, and then, with every mass set to 25 u, melted the middle of the stack at 5000 K, held it at 3200 K for 4.5 ps, cooled it to 1400 K in 9 ps and then to 100 K, and relaxed it. r²SCAN at 500 eV (PAW, Γ point, dipole correction) then relaxed it for up to 12 steps, towards 0.12 eV/Å. Atoms tagged 0 stayed where the potentials put them, and those tagged 2 moved as one body. The undoped stacks' and crystalline oxides' values were calculated beforehand in the DFT code, with the same PAW files. A threshold shift is the vacuum step of a blank, which is the same stack with a layer of HfO₂, less this stack's. In trials with C alone, no chain of bonds joined the silica to the hafnia in 12 of 16 cells. The shift of such a cell is that of two separate faces with the oxide between them, and not of a bonded gate stack. About half of the carbon was free CO₂.", "check_against_measurements": "This method missed its check: for six elements, differences between mean shifts were 0.32 V off, where 0.25 was allowed and predicting no change gives 0.44. That supports a large change's direction, and not its size. The other quantities are unchecked. No measured shift was compared for C. Measured with Sc alone, in other stacks: −0.05 V for a whole film of its oxide, with fixed charge taken out (Adachi et al., ECS Transactions 11(4), 157, 2007).", "limits": "There is no silicon channel, gate metal or fixed charge, and the layer was put at the interface by hand. The potentials have no explicit long-range electrostatics. PET-MAD's energies favour large dipoles more than r²SCAN's do, so it probably exaggerates differences between layers. The slab's free faces can set its gap. The melt's height is fixed by an assumed volume for each oxide, which the added thickness mostly repeats.", "note": "This is one small glass. Its step scatters from glass to glass by 0.6 to 1.2 V, depending on the layer, so only the mean of many is a prediction. A state's shares are as the DFT code divides it among the atoms, and another division would give other shares.", "zero_of_the_shifts": "The blank only adds HfO₂ to HfO₂, which should shift nothing, yet its vacuum step lies 0.26 ± 0.05 V from that of the stack with no layer, for an unknown cause. So the zero of these shifts is unsure by about that much, and those from the blank were mostly more negative than the measured ones. This layer's mean shift is negative from the blank and positive from the stack with no layer, so the calculation doesn't show which way it moves a threshold.", "threshold_shift_of_all_cells_V": {"mean": -0.112, "standard_error": 0.085, "cells": 128, "mean_from_the_stack_with_no_layer": 0.152}, "r2SCAN": {"vacuum_step_hafnia_less_silica_eV": -0.615, "slab_gap_eV": 3.963, "highest_filled_state_shares": {"Si": 0.0, "O": 0.94, "Hf": 0.01, "C": 0.01, "Sc": 0.03}, "lowest_empty_state_shares": {"Si": 0.01, "O": 0.37, "Hf": 0.36, "C": 0.0, "Sc": 0.26}, "threshold_shift_V": 0.219, "largest_force_left_eV_per_angstrom": 0.839, "dopants": {"C": {"effective_coordination_number": 2.5, "oxygen_bond_angstrom": 1.219, "share_of_its_oxygens_on_Si": 0.0, "share_of_its_oxygens_on_Hf": 0.2}, "Sc": {"effective_coordination_number": 4.81, "oxygen_bond_angstrom": 2.064, "share_of_its_oxygens_on_Si": 0.41, "share_of_its_oxygens_on_Hf": 0.74}}, "Si_O_Si_bridges": 42, "oxygens_on_one_Si": 12, "O_O_bonds": 0}, "structure_from_the_learned_potentials": {"cell_angstrom": [10.5, 10.5, 30.0], "elements": "Si O O Si Si Si Si O O Si Si O Si O O O O O O Si O O Si O O O O Si O Si O Si O O O O O O Si O O O Si O Si O Si Si O Si O Si Si O O Si O O O O O O O Si O Si O O O O O O O O O O Hf O O O O O O Hf Hf O Hf Hf Hf Hf O Hf O O Hf Hf Hf O O O O O O Hf Hf O O O O O O O Hf O O Hf O O O O O Hf O Hf O O O O O O O Hf O Hf O Hf Hf O O O Hf O Hf Hf O C O O O O O O Sc Sc O Sc O O O Sc C O O Sc Sc", "tags": "111001111100101010001101100110101000101010111000011100101001101101110101111211211211111112111211211121221121112122111221211122121221121121112211111111111111111111111", "positions_angstrom": [[10.268, 0.773, 13.382], [5.126, 4.859, 10.304], [4.005, 9.145, 12.485], [3.596, 3.694, 6.557], [5.059, 10.08, 8.377], [8.887, 3.276, 11.951], [3.902, 7.542, 12.598], [0.106, 10.097, 12.297], [7.809, 9.307, 16.225], [2.465, 9.242, 16.721], [6.963, 6.134, 8.145], [6.933, 4.547, 8.435], [0.788, 0.056, 10.906], [4.485, 0.013, 5.167], [4.939, 4.016, 14.302], [4.47, 0.942, 7.681], [1.341, 1.571, 11.18], [0.477, 1.61, 7.824], [4.698, 9.013, 7.229], [1.615, 8.083, 7.016], [4.828, 7.045, 13.838], [10.328, 5.818, 9.293], [4.222, 6.594, 6.51], [0.099, 5.587, 13.338], [9.313, 1.827, 12.552], [10.227, 4.294, 7.166], [6.672, 10.283, 8.544], [3.637, 9.947, 11.135], [2.831, 2.999, 12.934], [5.058, 1.201, 6.164], [8.345, 4.175, 13.211], [3.952, 9.093, 5.766], [10.213, 0.011, 9.704], [4.401, 7.62, 5.229], [2.312, 8.982, 5.807], [0.42, 6.954, 6.944], [2.218, 10.228, 18.116], [8.428, 6.353, 7.442], [4.518, 3.563, 9.594], [5.656, 6.439, 7.252], [2.946, 3.092, 15.619], [4.059, 3.789, 8.105], [2.795, 2.136, 11.598], [3.291, 3.094, 10.451], [7.15, 3.188, 9.337], [4.502, 2.638, 5.713], [7.608, 0.792, 7.645], [0.862, 3.185, 7.641], [8.03, 2.126, 8.516], [5.788, 6.248, 10.762], [1.013, 1.442, 14.125], [0.636, 4.7, 10.184], [9.959, 5.845, 7.683], [2.048, 3.235, 6.541], [6.699, 6.056, 12.058], [10.395, 0.1, 8.078], [6.693, 6.892, 9.562], [1.39, 3.783, 9.068], [3.802, 5.15, 5.909], [2.11, 9.656, 10.645], [3.856, 0.942, 11.673], [8.996, 0.065, 7.216], [10.14, 3.864, 11.126], [3.344, 3.798, 14.204], [0.916, 9.347, 7.817], [1.589, 5.798, 12.818], [5.712, 2.481, 9.56], [4.525, 9.671, 9.824], [6.688, 1.162, 6.329], [1.703, 5.306, 11.268], [2.917, 7.122, 7.425], [7.722, 3.332, 10.835], [3.526, 7.823, 21.265], [1.522, 3.495, 20.05], [0.944, 8.443, 20.134], [6.73, 0.293, 24.833], [7.806, 1.914, 18.639], [10.216, 8.952, 17.786], [8.66, 6.069, 23.193], [4.936, 8.6, 19.0], [9.572, 2.424, 19.761], [9.924, 4.029, 22.452], [6.82, 1.991, 16.874], [0.062, 0.2, 18.761], [9.552, 4.788, 14.861], [9.451, 10.439, 14.545], [9.744, 8.746, 15.814], [5.792, 10.215, 20.151], [0.195, 2.394, 21.522], [5.258, 5.869, 23.703], [3.715, 0.02, 20.525], [5.543, 2.41, 21.93], [6.513, 6.44, 18.947], [3.57, 9.461, 23.661], [10.064, 7.281, 19.099], [10.301, 5.938, 21.953], [7.596, 7.647, 22.487], [6.145, 10.103, 14.014], [4.151, 1.753, 17.882], [7.004, 10.332, 18.608], [6.642, 4.871, 24.677], [1.118, 2.134, 17.947], [0.362, 7.57, 22.957], [5.49, 9.912, 23.643], [0.004, 4.007, 18.574], [6.498, 8.512, 20.983], [7.404, 2.736, 22.743], [6.188, 6.13, 21.931], [9.316, 10.165, 20.139], [5.431, 4.393, 17.091], [1.982, 2.532, 22.578], [9.479, 2.783, 15.278], [2.734, 0.604, 22.406], [6.056, 7.94, 23.813], [4.831, 1.233, 14.78], [5.193, 6.862, 20.316], [3.924, 5.376, 20.087], [6.375, 0.325, 22.026], [4.616, 4.156, 22.68], [9.142, 7.564, 21.011], [3.503, 6.601, 24.205], [2.976, 4.273, 21.387], [0.547, 4.339, 16.383], [6.95, 8.393, 17.836], [8.538, 9.327, 23.104], [9.882, 0.861, 22.548], [8.434, 3.963, 18.006], [8.895, 2.456, 24.782], [8.528, 7.103, 17.781], [1.831, 5.695, 22.17], [4.45, 1.347, 23.229], [2.763, 1.71, 19.226], [10.356, 6.812, 15.647], [8.172, 0.985, 23.664], [3.919, 2.547, 20.678], [10.174, 9.345, 21.804], [8.296, 4.112, 23.878], [6.4, 1.882, 20.088], [1.292, 0.824, 20.508], [9.258, 1.009, 17.457], [2.453, 7.728, 22.961], [1.449, 9.659, 22.709], [4.948, 2.634, 16.356], [7.059, 5.393, 17.334], [8.706, 7.886, 13.633], [8.95, 7.8, 12.49], [0.832, 5.933, 18.25], [2.31, 7.25, 12.798], [1.205, 9.386, 15.726], [6.036, 7.3, 16.483], [3.881, 9.412, 16.005], [6.891, 1.684, 14.119], [6.496, 5.161, 13.733], [8.243, 1.216, 15.602], [9.892, 5.367, 20.042], [5.342, 8.556, 15.078], [7.732, 5.436, 15.369], [2.475, 7.777, 17.48], [2.462, 5.176, 14.128], [1.538, 6.194, 16.444], [5.936, 0.835, 14.266], [9.183, 7.702, 11.373], [4.453, 7.076, 11.158], [0.959, 2.355, 15.858], [2.852, 8.718, 19.505]]}, "structure_after_r2SCAN": {"cell_angstrom": [10.5, 10.5, 30.0], "elements": "Si O O Si Si Si Si O O Si Si O Si O O O O O O Si O O Si O O O O Si O Si O Si O O O O O O Si O O O Si O Si O Si Si O Si O Si Si O O Si O O O O O O O Si O Si O O O O O O O O O O Hf O O O O O O Hf Hf O Hf Hf Hf Hf O Hf O O Hf Hf Hf O O O O O O Hf Hf O O O O O O O Hf O O Hf O O O O O Hf O Hf O O O O O O O Hf O Hf O Hf Hf O O O Hf O Hf Hf O C O O O O O O Sc Sc O Sc O O O Sc C O O Sc Sc", "tags": "111001111100101010001101100110101000101010111000011100101001101101110101111211211211111112111211211121221121112122111221211122121221121121112211111111111111111111111", "positions_angstrom": [[10.154, 1.045, 13.499], [5.181, 4.93, 10.268], [4.023, 9.186, 12.463], [3.596, 3.694, 6.557], [5.059, 10.08, 8.377], [8.812, 3.501, 12.007], [3.794, 7.578, 12.499], [0.041, 10.382, 12.4], [7.492, 10.032, 16.278], [2.16, 9.603, 16.763], [6.963, 6.134, 8.145], [6.933, 4.547, 8.435], [0.744, 0.179, 10.968], [4.485, 0.013, 5.167], [4.84, 4.176, 14.315], [4.47, 0.942, 7.681], [1.372, 1.678, 11.14], [0.477, 1.61, 7.824], [4.698, 9.013, 7.229], [1.615, 8.083, 7.016], [4.688, 7.097, 13.768], [10.28, 5.818, 9.282], [4.222, 6.594, 6.51], [0.026, 5.915, 13.373], [9.198, 2.077, 12.668], [10.227, 4.294, 7.166], [6.672, 10.283, 8.544], [3.608, 10.008, 11.113], [2.862, 2.846, 13.028], [5.058, 1.201, 6.164], [8.233, 4.48, 13.184], [3.952, 9.093, 5.766], [10.22, 0.051, 9.72], [4.401, 7.62, 5.229], [2.312, 8.982, 5.807], [0.42, 6.954, 6.944], [1.856, 10.748, 17.982], [8.428, 6.353, 7.442], [4.533, 3.628, 9.603], [5.656, 6.439, 7.252], [2.79, 3.427, 15.613], [4.059, 3.789, 8.105], [2.832, 2.198, 11.588], [3.325, 3.283, 10.556], [7.154, 3.199, 9.345], [4.502, 2.638, 5.713], [7.608, 0.792, 7.645], [0.862, 3.185, 7.641], [8.03, 2.126, 8.516], [5.742, 6.366, 10.696], [0.831, 1.744, 14.321], [0.61, 4.725, 10.165], [9.959, 5.845, 7.683], [2.048, 3.235, 6.541], [6.646, 6.307, 11.994], [10.395, 0.1, 8.078], [6.662, 6.979, 9.501], [1.39, 3.783, 9.068], [3.802, 5.15, 5.909], [2.048, 9.724, 10.749], [3.905, 1.011, 11.555], [8.996, 0.065, 7.216], [10.134, 3.961, 11.191], [3.259, 3.908, 14.129], [0.916, 9.347, 7.817], [1.468, 5.997, 12.711], [5.704, 2.517, 9.589], [4.465, 9.654, 9.798], [6.688, 1.162, 6.329], [1.622, 5.456, 11.198], [2.917, 7.122, 7.425], [7.715, 3.449, 10.824], [3.144, 8.461, 21.287], [1.176, 4.174, 20.068], [0.532, 9.156, 20.131], [6.356, 0.965, 24.859], [7.515, 2.489, 18.72], [9.926, 9.561, 17.774], [8.286, 6.741, 23.219], [4.577, 9.282, 19.009], [9.208, 3.157, 19.807], [9.55, 4.701, 22.478], [6.655, 2.637, 16.915], [-0.222, 0.779, 18.775], [9.325, 5.237, 14.862], [9.28, 10.781, 14.652], [9.29, 9.123, 15.914], [5.418, 10.881, 20.171], [-0.173, 3.072, 21.541], [4.883, 6.542, 23.729], [3.338, 0.668, 20.54], [5.168, 3.075, 21.962], [6.114, 7.126, 18.863], [3.196, 10.133, 23.687], [9.6, 7.976, 19.145], [9.925, 6.602, 21.991], [7.222, 8.32, 22.513], [5.819, 10.443, 13.918], [3.904, 2.307, 18.004], [6.66, 10.96, 18.654], [6.268, 5.543, 24.703], [0.805, 2.728, 17.992], [-0.012, 8.242, 22.983], [5.116, 10.584, 23.669], [-0.35, 4.687, 18.58], [6.08, 9.182, 21.038], [7.03, 3.408, 22.77], [5.812, 6.794, 21.943], [8.968, 10.866, 20.154], [5.129, 4.972, 17.13], [1.608, 3.204, 22.604], [9.31, 3.253, 15.365], [2.36, 1.276, 22.432], [5.681, 8.612, 23.839], [4.775, 1.522, 15.071], [4.841, 7.51, 20.319], [3.578, 6.021, 20.124], [6.001, 0.997, 22.052], [4.242, 4.828, 22.706], [8.743, 8.246, 21.049], [3.129, 7.273, 24.231], [2.605, 4.946, 21.428], [0.376, 4.928, 16.386], [6.45, 9.062, 17.754], [8.164, 9.999, 23.13], [9.508, 1.533, 22.574], [8.164, 4.694, 17.984], [8.52, 3.128, 24.808], [8.126, 7.852, 17.736], [1.456, 6.367, 22.197], [4.076, 2.019, 23.256], [2.436, 2.373, 19.266], [9.804, 7.177, 15.65], [7.798, 1.657, 23.69], [3.546, 3.202, 20.737], [9.798, 10.033, 21.842], [7.922, 4.784, 23.904], [6.057, 2.542, 20.121], [0.956, 1.496, 20.529], [8.971, 1.586, 17.562], [2.079, 8.4, 22.987], [1.074, 10.331, 22.735], [4.755, 3.143, 16.464], [6.725, 6.02, 17.256], [8.325, 8.296, 13.552], [8.702, 8.161, 12.451], [0.334, 6.639, 18.237], [2.193, 7.446, 12.693], [0.947, 9.222, 15.772], [5.753, 7.888, 16.322], [3.497, 9.767, 15.926], [6.748, 1.942, 14.168], [6.281, 5.458, 13.69], [8.058, 1.669, 15.704], [9.543, 6.057, 20.078], [4.874, 8.908, 14.816], [7.425, 5.809, 15.313], [2.293, 8.259, 17.71], [2.44, 5.246, 13.8], [1.1, 6.898, 16.498], [5.768, 1.137, 14.364], [9.069, 8.034, 11.37], [4.338, 7.102, 11.066], [0.785, 2.908, 15.924], [2.48, 9.354, 19.545]]}, "run_times": ["melt and quench of 2 cells with the learned potential PET-MAD, 64 runs (165 atoms): 2,082 to 5,912 s each on 4 vCPUs (AMD EPYC, Intel Xeon).", "r²SCAN relaxation, 128 runs (165 atoms): 123 to 1,053 s each on 16 vCPUs (AMD EPYC, Intel Xeon).", "HSE06 single point, 4 runs (165 atoms): 531 to 640 s each on 16 vCPUs (AMD EPYC, Intel Xeon)."]}